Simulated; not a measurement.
{"formula": "YZr2Ir2In3", "space_group": "Amm2", "property": "electric field gradients and quadrupole couplings", "method": {"name": "r²SCAN", "program": "dft", "known_error": "These runs use's own PAW data, which differ from the ground state's."}, "notes": ["The gradients are for atoms at rest. Vzz is the tensor's principal value of largest size. A coupling is the size of eQVzz/h, for the isotope's tabulated quadrupole moment Q (Stone, IAEA, INDC(NDS)-0833, 2021). A site's number counts its element's sites in the structure's order.", "Spin–orbit coupling is left out, which can move the gradients at and beside Ir and In. In our tests it moved some heavy elements' by next to nothing, and Bi's in Bi₂Se₃ by over half."], "caution": "Some of these results are doubtful; see the notes after them.", "values": {"sites": {"Y": {"Vzz_1e21_V_per_m2": 8.4, "asymmetry": 0.57}, "Zr": {"Vzz_1e21_V_per_m2": 11.2, "asymmetry": 0.18, "isotope": "91Zr", "quadrupole_coupling_size_MHz": 47.8, "highest_NQR_line_MHz": 14.3}, "Ir": {"Vzz_1e21_V_per_m2": 28.5, "asymmetry": 0.13, "Vzz_axis": "along a", "isotope": "191Ir", "quadrupole_coupling_size_MHz": 562, "highest_NQR_line_MHz": 282}, "In1": {"Vzz_1e21_V_per_m2": -10.4, "asymmetry": 0.42, "isotope": "115In", "quadrupole_coupling_size_MHz": 194, "highest_NQR_line_MHz": 31.8}, "In2": {"Vzz_1e21_V_per_m2": -9.93, "asymmetry": 0.71, "isotope": "115In", "quadrupole_coupling_size_MHz": 185, "highest_NQR_line_MHz": 29.6}}}, "structure": {"cell": {"a": 3.391, "b": 13.227, "c": 7.499}, "sites": [["Y", "2a", 0, 0, 0], ["Zr", "4d", 0, 0.2131, 0.3677], ["Ir", "4e", 0.5, 0.1732, 0.0836], ["In", "2b", 0.5, 0, 0.3515], ["In", "4e", 0.5, 0.1178, 0.6935]], "relaxed_in": "r²SCAN", "starting_structure": "a calculated one from the Open Quantum Materials Database"}, "ground_state": {"method": "r²SCAN", "program": "dft", "energy_above_hull_meV_per_atom": 39, "magnetic_order": "none"}, "notes_on_the_results": {"notes": ["By Löwdin's projections in the DFT code, Ir's d orbitals hold 8.07 electrons, and dxy + dx²−y² − (dxz + dyz)/2 − dz² is +0.06, with z along the axis of Vzz. These counts move charge from anions to cations, so they compare only between sites with like neighbours, and to about 0.03 electron. A positive imbalance makes Vzz more positive, but uneven p orbitals, which aren't counted, often outweigh it.", "The gradient at Ir is less sure than the known error says.", "At Y, Zr, In1 and In2, a coarser mesh of k-points may change the gradient by up to a quarter, or by 0.04 × 10²¹ V/m² where it is small."]}, "run_times": {"this_property": ["r²SCAN single point with electric field gradients (8 atoms, 2,304 k-points): 2.6 min on 4 vCPUs (Intel Xeon).", "r²SCAN single point with electric field gradients on a coarser k-mesh as a check (8 atoms, 1,200 k-points): 78 s on 4 vCPUs (Intel Xeon).", "r²SCAN single point (8 atoms, 540 k-points): 43 s on 4 vCPUs (AMD EPYC).", "Together these used 18 vCPU-minutes."]}}